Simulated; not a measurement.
{"series": "Ions by the loss of L from BClL (L neutral), in the gas", "what_changes": "the ligand L", "about": "These values are gathered from the members' own records, and the series may have further members that aren't given here. A pair of members is compared in the methods that have both. The methods disagree on it if two put it in opposite orders, each by more than any stated margin, and it's otherwise too close to tell if one is within that margin. Signs are counted likewise. A percentage is null where the mean size is within the margin. Agreement between methods doesn't show that they're right.", "quantities": [{"quantity": "the threshold at 0 K of dissociative ionisation, in eV", "methods_and_checks": ["A threshold is the least energy that an electron has to bring for the parts at rest, with no barrier or resonance calculated, and a negative one means that the step gives out energy. Single points in PySCF, in a triple-zeta basis with diffuse functions (quadruple zeta for CCSD(T)), on ωB97X-D3(BJ) structures, with a shared spin–orbit shift and, unless the value is vertical, zero-point energy. A member may never have been made. Each ion has the lowest form that any start reached. Other isomers weren't searched for, and may lie lower. The check that follows covers only the members that are marked as within it. On 16 measured thresholds of dissociative ionisation (of halomethanes, three hydrides and three carbonyls), ωB97M-V is off by a mean of 0.25 eV (2.1%), which passes the limit of 3% that was set beforehand, as do its trends."], "members": [{"member": "e⁻ + BCl(PH3) → BCl⁺ + PH3 + 2 e⁻ (L = PH3, phosphine)", "note": "BCl(PH3) has its PH3 only loosely held, 3.0 Å from B at the nearest, with no true bond. The methods disagree on the spin of BCl(PH3): the triplet is lower in PBE0-D3(BJ) and r²SCAN-D4, by up to 0.23 eV. The relaxed BCl(PH3) is taken as the singlet in every method.", "ωB97M-V": 9.95, "PBE0-D3(BJ)": 9.81, "r²SCAN-D4": 9.64, "B2GP-PLYP-D3(BJ)": 9.78, "CCSD(T)": 10.0}, {"member": "e⁻ + BCl(AsH3) → BCl⁺ + AsH3 + 2 e⁻ (L = AsH3, arsine)", "note": "BCl(AsH3) has its AsH3 only loosely held, 3.1 Å from B at the nearest, with no true bond.", "ωB97M-V": 9.96, "PBE0-D3(BJ)": 9.8, "r²SCAN-D4": 9.62, "B2GP-PLYP-D3(BJ)": 9.79, "CCSD(T)": 10.0}, {"member": "e⁻ + BCl(NH3) → BCl⁺ + NH3 + 2 e⁻ (L = NH3, ammine)", "ωB97M-V": 10.15, "PBE0-D3(BJ)": 10.08, "r²SCAN-D4": 9.9, "B2GP-PLYP-D3(BJ)": 9.96, "CCSD(T)": 10.15}, {"member": "e⁻ + BCl(NMe3) → BCl⁺ + NMe3 + 2 e⁻ (L = NMe3, trimethylamine)", "ωB97M-V": 10.44, "PBE0-D3(BJ)": 10.33, "r²SCAN-D4": 10.18, "B2GP-PLYP-D3(BJ)": 10.29, "CCSD(T)": 10.54}, {"member": "e⁻ + BCl(OH2) → BCl⁺ + H2O + 2 e⁻ (L = OH2, aqua)", "note": "BCl(OH2) has its OH2 only loosely held, 2.4 Å from B at the nearest, with no true bond.", "ωB97M-V": 10.04, "PBE0-D3(BJ)": 9.84, "r²SCAN-D4": 9.66, "B2GP-PLYP-D3(BJ)": 9.85, "CCSD(T)": 10.08}], "agreement": {"margin": 0.05, "all methods": {"on_each_member's_sign": {"agree": 5, "disagree": 0}, "on_each_pair's_order": {"agree": 7, "disagree": 0, "too_close_to_tell": 3}}, "PBE0-D3(BJ) against ωB97M-V": {"on_each_member's_sign": {"agree": 5, "disagree": 0}, "on_each_pair's_order": {"agree": 7, "disagree": 0, "too_close_to_tell": 3}, "mean_difference": -0.136, "mean_absolute_difference_as_percent_of_the_mean_size": 1.3, "mean_absolute_difference_in_changes_between_members_as_percent_of_their_mean_size": 26.5}, "r²SCAN-D4 against ωB97M-V": {"on_each_member's_sign": {"agree": 5, "disagree": 0}, "on_each_pair's_order": {"agree": 7, "disagree": 0, "too_close_to_tell": 3}, "mean_difference": -0.308, "mean_absolute_difference_as_percent_of_the_mean_size": 3.0, "mean_absolute_difference_in_changes_between_members_as_percent_of_their_mean_size": 29.1}, "B2GP-PLYP-D3(BJ) against ωB97M-V": {"on_each_member's_sign": {"agree": 5, "disagree": 0}, "on_each_pair's_order": {"agree": 9, "disagree": 0, "too_close_to_tell": 1}, "mean_difference": -0.174, "mean_absolute_difference_as_percent_of_the_mean_size": 1.7, "mean_absolute_difference_in_changes_between_members_as_percent_of_their_mean_size": 8.5}, "CCSD(T) against ωB97M-V": {"on_each_member's_sign": {"agree": 5, "disagree": 0}, "on_each_pair's_order": {"agree": 9, "disagree": 0, "too_close_to_tell": 1}, "mean_difference": 0.046, "mean_absolute_difference_as_percent_of_the_mean_size": 0.5, "mean_absolute_difference_in_changes_between_members_as_percent_of_their_mean_size": 17.9}}}, {"quantity": "the threshold at 0 K of dissociative attachment, with the electron on what remains, in eV", "methods_and_checks": ["A threshold is the least energy that an electron has to bring for the parts at rest, with no barrier or resonance calculated, and a negative one means that the step gives out energy. Single points in PySCF, in a triple-zeta basis with diffuse functions (quadruple zeta for CCSD(T)), on ωB97X-D3(BJ) structures, with a shared spin–orbit shift and, unless the value is vertical, zero-point energy. A member may never have been made. Each ion has the lowest form that any start reached. Other isomers weren't searched for, and may lie lower. Thresholds of attachment aren't checked against measurements."], "members": [{"member": "e⁻ + BCl(PH3) → BCl⁻ + PH3 (L = PH3, phosphine)", "note": "BCl(PH3) has its PH3 only loosely held, 3.0 Å from B at the nearest, with no true bond. The methods disagree on the spin of BCl(PH3): the triplet is lower in PBE0-D3(BJ) and r²SCAN-D4, by up to 0.23 eV. The relaxed BCl(PH3) is taken as the singlet in every method.", "ωB97M-V": 0.14, "PBE0-D3(BJ)": -0.02, "r²SCAN-D4": -0.1, "B2GP-PLYP-D3(BJ)": 0.11, "CCSD(T)": 0.13}, {"member": "e⁻ + BCl(AsH3) → BCl⁻ + AsH3 (L = AsH3, arsine)", "note": "BCl(AsH3) has its AsH3 only loosely held, 3.1 Å from B at the nearest, with no true bond.", "ωB97M-V": 0.15, "PBE0-D3(BJ)": -0.03, "r²SCAN-D4": -0.12, "B2GP-PLYP-D3(BJ)": 0.11, "CCSD(T)": 0.13}, {"member": "e⁻ + BCl(NH3) → BCl⁻ + NH3 (L = NH3, ammine)", "ωB97M-V": 0.34, "PBE0-D3(BJ)": 0.26, "r²SCAN-D4": 0.15, "B2GP-PLYP-D3(BJ)": 0.29, "CCSD(T)": 0.28}, {"member": "e⁻ + BCl(NMe3) → BCl⁻ + NMe3 (L = NMe3, trimethylamine)", "ωB97M-V": 0.64, "PBE0-D3(BJ)": 0.51, "r²SCAN-D4": 0.43, "B2GP-PLYP-D3(BJ)": 0.62, "CCSD(T)": 0.67}, {"member": "e⁻ + BCl(OH2) → BCl⁻ + H2O (L = OH2, aqua)", "note": "BCl(OH2) has its OH2 only loosely held, 2.4 Å from B at the nearest, with no true bond.", "ωB97M-V": 0.23, "PBE0-D3(BJ)": 0.02, "r²SCAN-D4": -0.08, "B2GP-PLYP-D3(BJ)": 0.18, "CCSD(T)": 0.22}], "agreement": {"margin": 0.05, "all methods": {"on_each_member's_sign": {"agree": 2, "disagree": 3}, "on_each_pair's_order": {"agree": 7, "disagree": 0, "too_close_to_tell": 3}}, "PBE0-D3(BJ) against ωB97M-V": {"on_each_member's_sign": {"agree": 2, "disagree": 0, "too_close_to_tell": 3}, "on_each_pair's_order": {"agree": 7, "disagree": 0, "too_close_to_tell": 3}, "mean_difference": -0.152, "mean_absolute_difference_as_percent_of_the_mean_size": 50.7, "mean_absolute_difference_in_changes_between_members_as_percent_of_their_mean_size": 26.1}, "r²SCAN-D4 against ωB97M-V": {"on_each_member's_sign": {"agree": 2, "disagree": 3}, "on_each_pair's_order": {"agree": 7, "disagree": 0, "too_close_to_tell": 3}, "mean_difference": -0.244, "mean_absolute_difference_as_percent_of_the_mean_size": 81.3, "mean_absolute_difference_in_changes_between_members_as_percent_of_their_mean_size": 25.2}, "B2GP-PLYP-D3(BJ) against ωB97M-V": {"on_each_member's_sign": {"agree": 5, "disagree": 0}, "on_each_pair's_order": {"agree": 9, "disagree": 0, "too_close_to_tell": 1}, "mean_difference": -0.038, "mean_absolute_difference_as_percent_of_the_mean_size": 12.7, "mean_absolute_difference_in_changes_between_members_as_percent_of_their_mean_size": 6.7}, "CCSD(T) against ωB97M-V": {"on_each_member's_sign": {"agree": 5, "disagree": 0}, "on_each_pair's_order": {"agree": 9, "disagree": 0, "too_close_to_tell": 1}, "mean_difference": -0.014, "mean_absolute_difference_as_percent_of_the_mean_size": 8.7, "mean_absolute_difference_in_changes_between_members_as_percent_of_their_mean_size": 16.0}}}]}